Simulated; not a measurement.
{"formula": "Mn2Pt5Zn", "space_group": "Pbam", "property": "Bader charges", "method": {"name": "r²SCAN, with Bader's analysis of the density", "program": "our DFT code", "known_error": "In our tests on over 100 crystals, our DFT code's and VASP's mean charges of an element differed by 0.01 e in the median, and by about 0.3 e at most, in perchlorates, where our DFT code's match a calculation with all the electrons."}, "notes": ["Sites are numbered by element in the order of the structure's list, and are given only where an element's atoms differ by 0.05 e or more.", "A Bader charge is not an oxidation state: in a salt it's usually smaller, and in an alloy it also counts how the atoms share the space.", "Our own script averages the atoms' charges, and gives any maximum of the density on a bond between two like atoms of a non-metal or metalloid to those atoms.", "Electrons between the atoms, as in an electride, count as an atom's unless the density has a maximum there.", "The values leave out spin–orbit coupling.", "The remaining notes are on the crystal's structure and ground state.", "r²SCAN can give a metal moments that are too large, or that the real one lacks, and can choose the wrong order."], "structure": {"cell": {"a": 5.476, "b": 10.893, "c": 3.951}, "sites": [["Mn", "4g", 0.2208, 0.1316, 0], ["Pt", "2b", 0, 0, 0.5], ["Pt", "4g", 0.2233, 0.384, 0], ["Pt", "4h", 0.031, 0.745, 0.5], ["Zn", "2d", 0, 0.5, 0.5]], "relaxed_in": "r²SCAN", "starting_structure": "a calculated one from the Alexandria database"}, "values": {"mean_charges_e": {"Mn": 1.08, "Pt": -0.55, "Zn": 0.6}, "charges_of_unlike_sites_e": {"Pt1": -0.56, "Pt2": -0.59, "Pt3": -0.51}, "mean_basin_volumes_Å3": {"Mn": 9.8, "Pt": 17.6, "Zn": 10.4}}, "ground_state": {"method": "r²SCAN", "program": "our DFT code", "energy_above_hull_meV_per_atom": 4, "magnetic_order": "ferromagnetic"}, "run_times": {"this_property": ["Our DFT code, r²SCAN single point with Bader charges (16 atoms, 400 k-points, spin-polarised): 1.8 min on 16 vCPUs (Intel Xeon)."]}}